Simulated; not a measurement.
{"formula": "Ba2YO4", "space_group": "I4/mmm", "property": "orbital make-up of the electronic states", "method": {"name": "r²SCAN, with Löwdin's projections of the states", "program": "our DFT code", "known_error": "In our tests on 61 crystals, our DFT code and VASP agreed within 0.05 eV on a centre and 1 point on a share nine times in ten, but another choice of orbitals often changes a share by 10 to 60% of itself, and typically moves a centre by 0.1 eV, or by 0.3 for an early metal's d and 0.7 for a metal's p."}, "notes": ["Our DFT code projects the states on free atoms' orbitals, made orthogonal by Löwdin's method, and our own script averages over energy, so counts and shares are approximate.", "A shell's centre is the mean energy of the middle 80% of its filled states, over all its element's atoms, and its marks are the means around their 10% and 90% points. Its count includes its share of the bonds, so a formally empty shell has one too.", "What a shell has below the lowest energy that is counted, as in the 2s bands of N, O and F, is left out, so its count can be short.", "Energies are from the Fermi level, and states are counted down to −12 eV, or −17 for Ba 5p. A shell may have gaps between its marks, so its centre is a mean and needn't be a level. Weight in a distant band can pull a mark far out, and the centre too.", "Densities of states are of both spins, and are converged to about 5%, except beside narrow peaks and in dips. Those at the Fermi level are averaged over about 0.1 eV, so beside a steep edge they take in its tail.", "The rest of the states lies in shells that aren't named, such as most elements' outer s, or in no orbital, as between the atoms. Most metals' empty p shells aren't projected on, so their neighbours' counts and shares take in part of that weight.", "The empty d shell of Ba is projected on for the shares, and not for the counts.", "The d shells of Ba and Y are wide enough to take in part of the neighbours' states, so their weight in the filled states and at the Fermi level can be too high.", "These states are calculated without spin–orbit coupling, which would split Ba 5p.", "The remaining notes are on the crystal's structure and ground state.", "Without a U, r²SCAN can turn an insulating oxide or halide with moments into a metal.", "r²SCAN can give a metal moments that are too large, or that the real one lacks, and can choose the wrong order."], "structure": {"cell": {"a": 4.39, "c": 13.344}, "sites": [["Ba", "4e", 0, 0, 0.3578], ["Y", "2a", 0, 0, 0], ["O", "4c", 0, 0.5, 0], ["O", "4e", 0, 0, 0.1688]], "relaxed_in": "r²SCAN", "starting_structure": "a calculated one from the Alexandria database"}, "values": {"filled_shells": {"Ba 5p": {"electrons_per_atom": 5.9, "centre_eV": -10.88, "lower_mark_eV": -11.1, "upper_mark_eV": -10.4}, "Y 4d": {"electrons_per_atom": 1.4, "centre_eV": -1.97, "lower_mark_eV": -4.9, "upper_mark_eV": -1.1}, "O 2p": {"electrons_per_atom": 5.1, "centre_eV": -1.27, "lower_mark_eV": -2.3, "upper_mark_eV": -0.4}}, "states_at_the_fermi_level_per_eV_per_atom": 0.56, "mean_states_per_eV_per_atom_in_ranges_from_the_fermi_level": {"−1.5 to 0 eV": 1.39, "−0.3 to 0 eV": 0.48, "0 to 0.3 eV": 0.47, "0 to 1.5 eV": 0.095}, "shares_at_the_fermi_level_percent": {"O 2p": 91, "Ba 5d": 3, "Y 4d": 1, "the rest": 6}, "states_at_the_fermi_level_per_eV_per_atom_of_its_element": {"Ba 5d": 0.064, "Y 4d": 0.021, "O 2p": 0.88}}, "ground_state": {"method": "r²SCAN", "program": "our DFT code", "energy_above_hull_meV_per_atom": 117, "magnetic_order": "ferromagnetic"}, "notes_on_the_results": {"notes": ["Within 1.5 eV of the Fermi level the density of states, per eV and atom and averaged over about 0.1 eV, is highest (2.07) at −1.10 eV. It stays above half of that from −1.93 to −0.38 eV, which reaches beyond those 1.5 eV. Within 1.5 eV of the Fermi level it is lowest (0.000) at the upper end of that range."]}, "run_times": {"this_property": ["Our DFT code, r²SCAN single point with density of states, 2 runs (7 atoms, 9×9×9 k-mesh, 16×16×16 k-mesh for the density of states, spin-polarised): 45 to 57 s each on 16 vCPUs (AMD EPYC).", "Of these, the runs added for the analysis of the shells (methods run: r²SCAN) used 15 vCPU-minutes.", "Of these, the runs added for the analysis of the Fermi level (methods run: r²SCAN) used 12 vCPU-minutes.", "A calculation may also rest on runs that weren't added for it."]}}